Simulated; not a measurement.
{"property": "adsorption energy", "adsorbate": "HCl", "adsorbate_name": "hydrogen chloride", "adsorbate_formula": "HCl", "surface": "bare rutile SnO₂(110)", "series": ["Adsorption of the hydrides of Si, P, S and Cl on bare rutile SnO₂(110), changing the element", "Adsorption of the hydrogen halides on bare rutile SnO₂(110), changing the halogen", "Adsorption of chlorinating gases on bare rutile SnO₂(110), changing the gas", "Adsorption of HCl on bare oxides, changing the oxide", "Adsorption of HCl on the bare (110) faces of rutile oxides, changing the metal", "Adsorption of HCl on rutile SnO₂(110), changing how the surface is ended"], "definition": "The energy of the slab with one adsorbate, less those of the relaxed clean slab and the free adsorbate, so that a negative one means binding. It has no zero-point, thermal or spin–orbit term.", "method": "Plane-wave PAW DFT, with a dipole correction and Gaussian smearing of 0.01 eV, extrapolated to none. r²SCAN+rVV10 relaxed the slabs at a cutoff of 570 eV with the Γ point. rev-vdW-DF2, RPBE-D3, HSE06-D3 and ωB97M-V are self-consistent single points on those structures, at 510 eV (570 for ωB97M-V). D3 is the dftd3 library's, with zero damping for RPBE and Becke–Johnson damping for HSE06. The free adsorbate is in a box, at Γ. The DFT code's cutoffs are the middle of a smooth edge, and its single points have its search for lower electronic states. The slab's runs have no spin, and that with the adsorbate was tested for a magnetic state.", "slab": "The slab was cut from the bulk crystal, with 4 trilayers, of which the lowest 2 are held. Its back is bare and relaxed. Its cell has 96 O and 48 Sn, and one adsorbate on one side, which is 0.78 per nm².", "search": "The learned potential PET-MAD with D3 proposed poses from 80 starts and 24 further moves, and a second search proposed other sites for a product. DFT took a few steps in 16 trials, and went on to relax 10. The search was for the whole molecule, and didn't look for its reactions, whose products may lie much lower. Starts were put in contact, so a barrier may lie between the gas and a structure here.", "known_errors": "Against 25 measured energies of small molecules on bare MgO, TiO₂ and ZnO, r²SCAN+rVV10 passed our check. It missed them by 0.12 eV on average (20% of their mean), always binding too strongly, and changes between like cases by 0.08 eV (23%). The other methods' errors in the energies were 9% in rev-vdW-DF2, 17% in RPBE-D3, 24% in HSE06-D3 and 19% in ωB97M-V. None of those adsorbates split or took the slab's atoms, so this case counts as unchecked. In 76 adsorptions of molecules on silicon and, less often, its oxide and nitride, mostly weak ones, the mean differences from our values corrected to CCSD(T) were 8% (0.05 eV) for r²SCAN+rVV10, 10% for rev-vdW-DF2, 12% for ωB97M-V, 15% for RPBE-D3 and 17% for HSE06-D3. In 70 random cases, two searches that were at least as thorough as this one differed by over 0.05 eV in five (by up to 1.2 eV, or about 50%), and in a sixth only one of them found a minimum with the molecule whole. So a lower structure is missed in a few per cent or more. In 25 cases, 1.3 to 2 times the area moved the energy by 0.02 eV on average (1%), and 0.19 at most. In 27 cases on nine crystalline faces, a slab half as thick again moved it by 0.01 eV on average (1%) and 0.08 at most, but on rutile TiO₂(110) the thickness moved it by up to 0.3 eV (12%).", "notes": ["Binding on this face changes with the number of layers. On the bare slab, split water is bound about 0.1 eV (6%) more weakly than with five or six."], "outcome": "No start stayed whole when DFT relaxed it, even one that began with no bond to the surface, so there is no value for the whole adsorbate. The rest is for the lowest product of those starts or of the same at other sites, which needn't be the lowest that there is.", "energy_of_that_product_eV": {"r²SCAN+rVV10": -2.47, "rev-vdW-DF2": -2.12, "RPBE-D3": -2.02, "HSE06-D3": -2.51, "ωB97M-V": -2.54}, "agreement": "The 5 functionals agree on the sign. They span 0.52 eV, or 21% of r²SCAN+rVV10's value.", "in_r²SCAN+rVV10": {"geometry": {"about": "A bond here is a distance within 0.4 Å of the sum of two covalent radii, or 0.3 Å with H.", "binding": "It is split into Cl (bonded to the surface's Sn) and H (bonded to the surface's O). Within the adsorbate 1 Cl–H bond opened.", "bonds_to_the_surface": {"adsorbate Cl to surface Sn (which had bonds to 5 O)": {"ang": [2.4], "bond_index_ICOBI": [0.67]}, "adsorbate H to surface O (which had bonds to 2 Sn)": {"ang": [0.98], "bond_index_ICOBI": [0.75]}}, "hydrogen_bonds_ang": [{"surface O–H···Cl": 2.35}], "height_of_its_lowest_Cl_over_the_outermost_O_ang": 1.02, "largest_move_in_the_slab_but_for_H_ang": {"Sn": 0.2}, "shortest_distance_to_its_periodic_images_ang": 10.56}, "rVV10's_term_within_the_whole_eV": -0.19, "bader_charges_e": {"net_on_the_adsorbate's_atoms": 0.02, "at_its_closest_bonds_before_and_after": {"adsorbate Cl": [-0.29, -0.61], "surface Sn (which had bonds to 5 O)": [2.53, 2.52], "adsorbate H": [0.29, 0.62], "surface O (which had bonds to 2 Sn)": [-1.22, -1.26]}}, "dipole_of_the_free_adsorbate_debye": 1.12, "shift_of_the_vacuum_level_on_adsorption_eV": 0.0, "structure": {"about": "In Å, from the slab's nearest atom, with z along the outward normal.", "cell_ang": [[11.709, 0.0, 0.0], [4.018, 10.997, 0.0], [0.0, 0.0, 30.0]], "adsorbate": ["Cl 1.75 -2.50 1.01", "H 0.42 -0.61 0.64"], "nearest_atoms_of_the_slab": ["O 0.00 0.00 0.00", "Sn 1.90 -2.72 -1.37", "Sn -1.39 -0.93 -1.29", "Sn 1.35 0.98 -1.29", "O 2.51 -0.71 -1.45", "O -0.19 -2.60 -1.45", "O 3.97 -2.80 -1.36", "O 1.27 -4.69 -1.36", "O -0.06 0.09 -2.58", "O -2.63 -1.79 -0.03", "O 2.59 1.85 -0.03", "O 3.82 -5.46 -0.01", "O -2.51 0.84 -1.27", "O 0.07 2.65 -1.27"]}}, "orbital_levels_from_the_vacuum_eV": {"about": "A thin slab's edges differ from a thick crystal's, and may be those of either face. An empty level within 1.2 eV of the vacuum is left out.", "r²SCAN+rVV10": {"clean_slab_over_the_whole_zone": {"highest_filled": -7.83, "lowest_empty": -6.4}, "free_adsorbate": {"highest_filled": -8.34}, "with_the_adsorbate_on_the_mesh": {"highest_filled": -7.84, "lowest_empty": -6.37, "shares_of_those_on_the_adsorbate": [0.02, 0.0]}}, "HSE06": {"clean_slab_over_the_whole_zone": {"highest_filled": -8.64, "lowest_empty": -6.22}, "free_adsorbate": {"highest_filled": -9.09}, "with_the_adsorbate_on_the_mesh": {"highest_filled": -8.65, "lowest_empty": -6.18, "shares_of_those_on_the_adsorbate": [0.04, 0.0]}}}, "runs_below": "They are those on the slab with its adsorbate, and any that ran out of memory. The references' had like inputs, and are left out with their warnings. The first steps were stopped after six on purpose, which the DFT code can call a failure.", "run_times": ["search for poses with the learned potential PET-MAD-S 1.6.0 and D3 (146 atoms): 832 s on 16 vCPUs (AMD EPYC).", "r²SCAN+rVV10 first steps from several poses in the DFT code, 5 runs (146 atoms): 116 to 621 s each on 8 vCPUs (AMD EPYC).", "r²SCAN+rVV10 relaxation, 10 runs (146 atoms): 140 to 335 s each on 8 vCPUs (AMD EPYC, Intel Xeon).", "relaxations with a learned potential, and not DFT (146 atoms): 25 s on one shared H100.", "r²SCAN+rVV10 single point (146 atoms): 398 s on 8 vCPUs (AMD EPYC).", "rev-vdW-DF2 and RPBE single points (146 atoms): 69 s on 8 vCPUs (AMD EPYC).", "HSE06 single point (146 atoms): 22 s on one H200.", "ωB97M-V single point (146 atoms): 32 s on one H200."]}